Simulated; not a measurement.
{"formula": "BaCaCo2Fe2O7", "space_group": "P1", "property": "band gap and magnetic moments under pressure", "method": {"name": "r²SCAN+U (U = 2.3 eV on Co and 2.5 eV on Fe), from cells of slightly less and more volume with the shape and atoms relaxed, at 0 K", "program": "dft", "known_error": "In our tests of r²SCAN on nine mostly stiff crystals without moments, the gap's dE/d ln V was on average 1.0 eV from the measured one and its dE/dP 7 meV per GPa, though a soft crystal's error per GPa can be many times that, and those tests say nothing of a magnet's slopes."}, "notes": ["The remaining notes are on the crystal's structure and ground state.", "In our tests on oxides, the gap in r²SCAN with a U missed measured ones by 0.5 eV on average, and was about as often too wide as too narrow.", "r²SCAN+U can choose the wrong magnetic order, or give one to a crystal that really has none."], "caution": "The crystal's structure or ground state is in some doubt; see the notes after the results.", "structure": {"cell": {"a": 6.369, "b": 6.377, "c": 10.261, "alpha": 89.72, "beta": 89.83, "gamma": 60.15}, "sites": [["Ba", "1a", 0, 0, 0], ["Ba", "1a", 0.3296, 0.3375, 0.5581], ["Ca", "1a", 0.0006, 0.0026, 0.6562], ["Ca", "1a", 0.3322, 0.3367, 0.1551], ["Co", "1a", 0.0068, 0.5152, 0.8474], ["Co", "1a", 0.324, 0.8702, 0.3483], ["Co", "1a", 0.4734, 0.0132, 0.8468], ["Co", "1a", 0.5143, 0.4771, 0.8452], ["Fe", "1a", 0.6624, 0.6763, 0.5975], ["Fe", "1a", 0.6642, 0.6687, 0.0872], ["Fe", "1a", 0.8165, 0.333, 0.3453], ["Fe", "1a", 0.8656, 0.813, 0.3415], ["O", "1a", 0.1365, 0.2058, 0.3016], ["O", "1a", 0.143, 0.1899, 0.7861], ["O", "1a", 0.185, 0.6762, 0.2886], ["O", "1a", 0.1877, 0.6623, 0.7793], ["O", "1a", 0.3571, 0.8932, 0.5332], ["O", "1a", 0.437, 0.9815, 0.0361], ["O", "1a", 0.5835, 0.4389, 0.0338], ["O", "1a", 0.6579, 0.1523, 0.7786], ["O", "1a", 0.665, 0.6717, 0.7791], ["O", "1a", 0.6741, 0.6663, 0.2781], ["O", "1a", 0.6892, 0.1384, 0.292], ["O", "1a", 0.7602, 0.3676, 0.5253], ["O", "1a", 0.8763, 0.7704, 0.5225], ["O", "1a", 0.9769, 0.5854, 0.0351]], "relaxed_in": "r²SCAN+U (U = 2.3 eV on Co and 2.5 eV on Fe)", "starting_structure": "a calculated one from the Materials Project"}, "values": {"gap_slope_with_pressure_meV_per_GPa": -20.5, "gap_slope_with_log_volume_eV": 2.07, "least_direct_gap_slope_with_log_volume_eV": 1.89, "log_moment_slope_with_log_volume": 0.11, "hydrostatic_bulk_modulus_GPa": 101}, "ground_state": {"method": "r²SCAN+U", "program": "dft", "energy_above_hull_meV_per_atom": 15, "band_gap_eV": 1.51, "magnetic_order": "antiferromagnetic"}, "notes_on_the_results": {"notes": ["With 2% less and more volume (steps of 0.02 in ln V), and the shape and atoms relaxed, in the same magnetic order, the pressure changes by +2.11 and −1.94 GPa, which is a bulk modulus of 101 GPa. Each 1% of volume changes a by 0.29%, b by 0.27% and c by 0.43%, and the angles too.", "The r²SCAN+U gap changes by −38 meV when squeezed and by +45 meV when stretched, so dE/d ln V is 2.07 eV and dE/dP is −20.5 meV per GPa.", "The least direct gap changes by −34 meV when squeezed and by +41 meV when stretched, so its dE/d ln V is 1.89 eV and its dE/dP is −18.7 meV per GPa.", "The integral of the spin density's size, which is 1.12 μB per atom, changes by −0.23% when squeezed and by +0.22% when stretched, so d ln m/d ln V is 0.11.", "The remaining notes are on the crystal's structure and ground state.", "The crystal's relaxation began in space group Cm with 26 atoms in the primitive cell, and didn't keep that symmetry."]}, "run_times": {"this_property": ["r²SCAN+U relaxation in a fixed cell, 9 runs (52 atoms, 54 k-points, spin-polarised): from 2.2 min (4 steps) to 11 min (6 steps) on 16 vCPUs, summing to 63 min.", "r²SCAN+U single point with band energies, 3 runs (52 atoms, 54 k-points, spin-polarised): from 2.7 min (bands at 29 k-points) to 6.9 min (bands at 39 k-points) on 16 vCPUs (Intel Xeon), summing to 16 min.", "Together these used 21 vCPU-hours."]}}